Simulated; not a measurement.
{"series": "on hydroxylated α-Al₂O₃(0001), with 15.3 bridging OH per nm²: Al₂L₆ binds at O–H and loses L as HL", "what_changes": "the ligand L", "about": "These values are gathered from the members' own records, and the series may have further members that aren't given here. A pair of members is compared in the methods that have both. The methods disagree on it if two put it in opposite orders, each by more than any stated margin, and it's otherwise too close to tell if one is within that margin. Signs are counted likewise. A percentage is null where the mean size is within the margin. Agreement between methods doesn't show that they're right.", "quantities": [{"quantity": "the barrier from the lowest earlier minimum on the surface to the saddle, in eV", "methods_and_checks": ["Plane-wave PAW DFT on slabs in VASP 6.6.1, with no zero-point terms. A learned potential proposed the structures, r²SCAN+rVV10 converged them, and any other method is a single point on those. This sort of step missed our check against measurements. Against 4 measured apparent activation energies, of silanes with silica's OH and of water with Al–CH₃, with zero-point terms added, r²SCAN+rVV10 was off by 0.27 eV on average (31% of their mean size), and too low in 2. On the same structures the error was 0.26 eV (30%) in HSE06-D3(BJ), 0.28 eV (33%) in rev-vdW-DF2, 0.48 eV (56%) in RPBE. Of 5 differences over 0.3 eV between those cases, r²SCAN+rVV10 had the right sign in 3, and was off by 0.45 eV (55%) on average. One reference was measured in supercritical CO₂, and one is our slope through two measured rates. No barrier of a metal precursor, or on a nitride, was checked. As a rough test of energies, one molecule's ligand exchanges in r²SCAN+rVV10 released this share of a whole cycle's measured heat, which includes the film's condensation: 72% for Al₂O₃. These checks, and any counts of repeated searches, are from calculations in our DFT code, another code. On our DFT code's structures for 81 cases, VASP's barriers and energies differed from that code's by a mean 0.016 eV in r²SCAN+rVV10 (1.4% of their mean size), by 0.009 eV or less in HSE06-D3(BJ) and RPBE (under 1%), and by 0.031 eV in rev-vdW-DF2 (3%). In the 38 quickest of 64 cases that were repeated whole, r²SCAN+rVV10's values differed by a median 0.013 eV (1%). But three of those searches ended with another path or site, and had values up to fourfold, or 1.5 eV, apart. RPBE has no dispersion term, so can put a state that dispersion binds, as it does a large adsorbed molecule, far too high. The methods' agreement is therefore also counted without it."], "members": [{"member": "Cl", "note": "Its own record lists a doubt. Its path starts with a bond already parted, so its barrier may be only a later part's. Its largest rise ends at a product far above its lowest.", "r²SCAN+rVV10": 1.19, "HSE06-D3(BJ)": 1.21, "rev-vdW-DF2": 1.12, "RPBE": 1.06}, {"member": "Me", "note": "Its own record lists a doubt.", "r²SCAN+rVV10": 0.81, "HSE06-D3(BJ)": 0.86, "rev-vdW-DF2": 0.8, "RPBE": 1.01}], "agreement": {"margin": 0.03, "all methods but RPBE": {"on_each_member's_sign": {"agree": 2, "disagree": 0}, "on_each_pair's_order": {"agree": 1, "disagree": 0}}, "all methods": {"on_each_member's_sign": {"agree": 2, "disagree": 0}, "on_each_pair's_order": {"agree": 1, "disagree": 0}}, "HSE06-D3(BJ) against r²SCAN+rVV10": {"on_each_member's_sign": {"agree": 2, "disagree": 0}, "on_each_pair's_order": {"agree": 1, "disagree": 0}, "mean_difference": 0.035, "mean_absolute_difference_as_percent_of_the_mean_size": 3.5, "mean_absolute_difference_in_changes_between_members_as_percent_of_their_mean_size": 7.9}, "rev-vdW-DF2 against r²SCAN+rVV10": {"on_each_member's_sign": {"agree": 2, "disagree": 0}, "on_each_pair's_order": {"agree": 1, "disagree": 0}, "mean_difference": -0.04, "mean_absolute_difference_as_percent_of_the_mean_size": 4.0, "mean_absolute_difference_in_changes_between_members_as_percent_of_their_mean_size": 15.8}, "RPBE against r²SCAN+rVV10": {"on_each_member's_sign": {"agree": 2, "disagree": 0}, "on_each_pair's_order": {"agree": 1, "disagree": 0}, "mean_difference": 0.035, "mean_absolute_difference_as_percent_of_the_mean_size": 16.5, "mean_absolute_difference_in_changes_between_members_as_percent_of_their_mean_size": 86.8}}}, {"quantity": "the largest rise on the whole way from the reactants to the products, any desorption included, in eV", "methods_and_checks": ["Plane-wave PAW DFT on slabs in VASP 6.6.1, with no zero-point terms. A learned potential proposed the structures, r²SCAN+rVV10 converged them, and any other method is a single point on those. This sort of step missed our check against measurements. Against 4 measured apparent activation energies, of silanes with silica's OH and of water with Al–CH₃, with zero-point terms added, r²SCAN+rVV10 was off by 0.27 eV on average (31% of their mean size), and too low in 2. On the same structures the error was 0.26 eV (30%) in HSE06-D3(BJ), 0.28 eV (33%) in rev-vdW-DF2, 0.48 eV (56%) in RPBE. Of 5 differences over 0.3 eV between those cases, r²SCAN+rVV10 had the right sign in 3, and was off by 0.45 eV (55%) on average. One reference was measured in supercritical CO₂, and one is our slope through two measured rates. No barrier of a metal precursor, or on a nitride, was checked. As a rough test of energies, one molecule's ligand exchanges in r²SCAN+rVV10 released this share of a whole cycle's measured heat, which includes the film's condensation: 72% for Al₂O₃. These checks, and any counts of repeated searches, are from calculations in our DFT code, another code. On our DFT code's structures for 81 cases, VASP's barriers and energies differed from that code's by a mean 0.016 eV in r²SCAN+rVV10 (1.4% of their mean size), by 0.009 eV or less in HSE06-D3(BJ) and RPBE (under 1%), and by 0.031 eV in rev-vdW-DF2 (3%). In the 38 quickest of 64 cases that were repeated whole, r²SCAN+rVV10's values differed by a median 0.013 eV (1%). But three of those searches ended with another path or site, and had values up to fourfold, or 1.5 eV, apart. RPBE has no dispersion term, so can put a state that dispersion binds, as it does a large adsorbed molecule, far too high. The methods' agreement is therefore also counted without it."], "members": [{"member": "Cl", "note": "Its own record lists a doubt. Its path starts with a bond already parted, so its barrier may be only a later part's. Its largest rise ends at a product far above its lowest.", "r²SCAN+rVV10": 1.28, "HSE06-D3(BJ)": 1.28, "rev-vdW-DF2": 1.18, "RPBE": 1.06}, {"member": "Me", "note": "Its own record lists a doubt.", "r²SCAN+rVV10": 0.81, "HSE06-D3(BJ)": 0.86, "rev-vdW-DF2": 0.8, "RPBE": 1.2}], "agreement": {"margin": 0.03, "all methods but RPBE": {"on_each_member's_sign": {"agree": 2, "disagree": 0}, "on_each_pair's_order": {"agree": 1, "disagree": 0}}, "all methods": {"on_each_member's_sign": {"agree": 2, "disagree": 0}, "on_each_pair's_order": {"agree": 0, "disagree": 1}}, "HSE06-D3(BJ) against r²SCAN+rVV10": {"on_each_member's_sign": {"agree": 2, "disagree": 0}, "on_each_pair's_order": {"agree": 1, "disagree": 0}, "mean_difference": 0.025, "mean_absolute_difference_as_percent_of_the_mean_size": 2.4, "mean_absolute_difference_in_changes_between_members_as_percent_of_their_mean_size": 10.6}, "rev-vdW-DF2 against r²SCAN+rVV10": {"on_each_member's_sign": {"agree": 2, "disagree": 0}, "on_each_pair's_order": {"agree": 1, "disagree": 0}, "mean_difference": -0.055, "mean_absolute_difference_as_percent_of_the_mean_size": 5.3, "mean_absolute_difference_in_changes_between_members_as_percent_of_their_mean_size": 19.1}, "RPBE against r²SCAN+rVV10": {"on_each_member's_sign": {"agree": 2, "disagree": 0}, "on_each_pair's_order": {"agree": 0, "disagree": 1}, "mean_difference": 0.085, "mean_absolute_difference_as_percent_of_the_mean_size": 29.2, "mean_absolute_difference_in_changes_between_members_as_percent_of_their_mean_size": 129.8}}}, {"quantity": "the saddle's energy from the gas, in eV", "methods_and_checks": ["Plane-wave PAW DFT on slabs in VASP 6.6.1, with no zero-point terms. A learned potential proposed the structures, r²SCAN+rVV10 converged them, and any other method is a single point on those. This sort of step missed our check against measurements. Against 4 measured apparent activation energies, of silanes with silica's OH and of water with Al–CH₃, with zero-point terms added, r²SCAN+rVV10 was off by 0.27 eV on average (31% of their mean size), and too low in 2. On the same structures the error was 0.26 eV (30%) in HSE06-D3(BJ), 0.28 eV (33%) in rev-vdW-DF2, 0.48 eV (56%) in RPBE. Of 5 differences over 0.3 eV between those cases, r²SCAN+rVV10 had the right sign in 3, and was off by 0.45 eV (55%) on average. One reference was measured in supercritical CO₂, and one is our slope through two measured rates. No barrier of a metal precursor, or on a nitride, was checked. As a rough test of energies, one molecule's ligand exchanges in r²SCAN+rVV10 released this share of a whole cycle's measured heat, which includes the film's condensation: 72% for Al₂O₃. These checks, and any counts of repeated searches, are from calculations in our DFT code, another code. On our DFT code's structures for 81 cases, VASP's barriers and energies differed from that code's by a mean 0.016 eV in r²SCAN+rVV10 (1.4% of their mean size), by 0.009 eV or less in HSE06-D3(BJ) and RPBE (under 1%), and by 0.031 eV in rev-vdW-DF2 (3%). In the 38 quickest of 64 cases that were repeated whole, r²SCAN+rVV10's values differed by a median 0.013 eV (1%). But three of those searches ended with another path or site, and had values up to fourfold, or 1.5 eV, apart. RPBE has no dispersion term, so can put a state that dispersion binds, as it does a large adsorbed molecule, far too high. The methods' agreement is therefore also counted without it."], "members": [{"member": "Cl", "note": "Its own record lists a doubt. Its path starts with a bond already parted, so its barrier may be only a later part's. Its largest rise ends at a product far above its lowest.", "r²SCAN+rVV10": -2.13, "HSE06-D3(BJ)": -2.38, "rev-vdW-DF2": -2.0, "RPBE": -0.25}, {"member": "Me", "note": "Its own record lists a doubt.", "r²SCAN+rVV10": -0.27, "HSE06-D3(BJ)": -0.39, "rev-vdW-DF2": -0.2, "RPBE": 1.2}], "agreement": {"margin": 0.03, "all methods but RPBE": {"on_each_member's_sign": {"agree": 2, "disagree": 0}, "on_each_pair's_order": {"agree": 1, "disagree": 0}}, "all methods": {"on_each_member's_sign": {"agree": 1, "disagree": 1}, "on_each_pair's_order": {"agree": 1, "disagree": 0}}, "HSE06-D3(BJ) against r²SCAN+rVV10": {"on_each_member's_sign": {"agree": 2, "disagree": 0}, "on_each_pair's_order": {"agree": 1, "disagree": 0}, "mean_difference": -0.185, "mean_absolute_difference_as_percent_of_the_mean_size": 15.4, "mean_absolute_difference_in_changes_between_members_as_percent_of_their_mean_size": 7.0}, "rev-vdW-DF2 against r²SCAN+rVV10": {"on_each_member's_sign": {"agree": 2, "disagree": 0}, "on_each_pair's_order": {"agree": 1, "disagree": 0}, "mean_difference": 0.1, "mean_absolute_difference_as_percent_of_the_mean_size": 8.3, "mean_absolute_difference_in_changes_between_members_as_percent_of_their_mean_size": 3.2}, "RPBE against r²SCAN+rVV10": {"on_each_member's_sign": {"agree": 1, "disagree": 1}, "on_each_pair's_order": {"agree": 1, "disagree": 0}, "mean_difference": 1.67, "mean_absolute_difference_as_percent_of_the_mean_size": 139.6, "mean_absolute_difference_in_changes_between_members_as_percent_of_their_mean_size": 22.0}}}, {"quantity": "the adsorption energy, in eV", "methods_and_checks": ["Plane-wave PAW DFT on slabs in VASP 6.6.1, with no zero-point terms. A learned potential proposed the structures, r²SCAN+rVV10 converged them, and any other method is a single point on those. This sort of step missed our check against measurements. Against 4 measured apparent activation energies, of silanes with silica's OH and of water with Al–CH₃, with zero-point terms added, r²SCAN+rVV10 was off by 0.27 eV on average (31% of their mean size), and too low in 2. On the same structures the error was 0.26 eV (30%) in HSE06-D3(BJ), 0.28 eV (33%) in rev-vdW-DF2, 0.48 eV (56%) in RPBE. Of 5 differences over 0.3 eV between those cases, r²SCAN+rVV10 had the right sign in 3, and was off by 0.45 eV (55%) on average. One reference was measured in supercritical CO₂, and one is our slope through two measured rates. No barrier of a metal precursor, or on a nitride, was checked. As a rough test of energies, one molecule's ligand exchanges in r²SCAN+rVV10 released this share of a whole cycle's measured heat, which includes the film's condensation: 72% for Al₂O₃. These checks, and any counts of repeated searches, are from calculations in our DFT code, another code. On our DFT code's structures for 81 cases, VASP's barriers and energies differed from that code's by a mean 0.016 eV in r²SCAN+rVV10 (1.4% of their mean size), by 0.009 eV or less in HSE06-D3(BJ) and RPBE (under 1%), and by 0.031 eV in rev-vdW-DF2 (3%). In the 38 quickest of 64 cases that were repeated whole, r²SCAN+rVV10's values differed by a median 0.013 eV (1%). But three of those searches ended with another path or site, and had values up to fourfold, or 1.5 eV, apart. RPBE has no dispersion term, so can put a state that dispersion binds, as it does a large adsorbed molecule, far too high. The methods' agreement is therefore also counted without it."], "members": [{"member": "Cl", "note": "Its own record lists a doubt. Its path starts with a bond already parted, so its barrier may be only a later part's. Its largest rise ends at a product far above its lowest.", "r²SCAN+rVV10": -3.31, "HSE06-D3(BJ)": -3.59, "rev-vdW-DF2": -3.12, "RPBE": -1.31}, {"member": "Me", "note": "Its own record lists a doubt. Its adsorbed state lies past the path's highest saddle, and isn't the one in which the gas first binds.", "r²SCAN+rVV10": -1.31, "HSE06-D3(BJ)": -1.5, "rev-vdW-DF2": -1.21, "RPBE": 0.18}], "agreement": {"margin": 0.03, "all methods but RPBE": {"on_each_member's_sign": {"agree": 2, "disagree": 0}, "on_each_pair's_order": {"agree": 1, "disagree": 0}}, "all methods": {"on_each_member's_sign": {"agree": 1, "disagree": 1}, "on_each_pair's_order": {"agree": 1, "disagree": 0}}, "HSE06-D3(BJ) against r²SCAN+rVV10": {"on_each_member's_sign": {"agree": 2, "disagree": 0}, "on_each_pair's_order": {"agree": 1, "disagree": 0}, "mean_difference": -0.235, "mean_absolute_difference_as_percent_of_the_mean_size": 10.2, "mean_absolute_difference_in_changes_between_members_as_percent_of_their_mean_size": 4.5}, "rev-vdW-DF2 against r²SCAN+rVV10": {"on_each_member's_sign": {"agree": 2, "disagree": 0}, "on_each_pair's_order": {"agree": 1, "disagree": 0}, "mean_difference": 0.145, "mean_absolute_difference_as_percent_of_the_mean_size": 6.3, "mean_absolute_difference_in_changes_between_members_as_percent_of_their_mean_size": 4.5}, "RPBE against r²SCAN+rVV10": {"on_each_member's_sign": {"agree": 1, "disagree": 1}, "on_each_pair's_order": {"agree": 1, "disagree": 0}, "mean_difference": 1.75, "mean_absolute_difference_as_percent_of_the_mean_size": 75.5, "mean_absolute_difference_in_changes_between_members_as_percent_of_their_mean_size": 25.5}}}, {"quantity": "the reaction energy, in eV", "methods_and_checks": ["Plane-wave PAW DFT on slabs in VASP 6.6.1, with no zero-point terms. A learned potential proposed the structures, r²SCAN+rVV10 converged them, and any other method is a single point on those. This sort of step missed our check against measurements. Against 4 measured apparent activation energies, of silanes with silica's OH and of water with Al–CH₃, with zero-point terms added, r²SCAN+rVV10 was off by 0.27 eV on average (31% of their mean size), and too low in 2. On the same structures the error was 0.26 eV (30%) in HSE06-D3(BJ), 0.28 eV (33%) in rev-vdW-DF2, 0.48 eV (56%) in RPBE. Of 5 differences over 0.3 eV between those cases, r²SCAN+rVV10 had the right sign in 3, and was off by 0.45 eV (55%) on average. One reference was measured in supercritical CO₂, and one is our slope through two measured rates. No barrier of a metal precursor, or on a nitride, was checked. As a rough test of energies, one molecule's ligand exchanges in r²SCAN+rVV10 released this share of a whole cycle's measured heat, which includes the film's condensation: 72% for Al₂O₃. These checks, and any counts of repeated searches, are from calculations in our DFT code, another code. On our DFT code's structures for 81 cases, VASP's barriers and energies differed from that code's by a mean 0.016 eV in r²SCAN+rVV10 (1.4% of their mean size), by 0.009 eV or less in HSE06-D3(BJ) and RPBE (under 1%), and by 0.031 eV in rev-vdW-DF2 (3%). In the 38 quickest of 64 cases that were repeated whole, r²SCAN+rVV10's values differed by a median 0.013 eV (1%). But three of those searches ended with another path or site, and had values up to fourfold, or 1.5 eV, apart. RPBE has no dispersion term, so can put a state that dispersion binds, as it does a large adsorbed molecule, far too high. The methods' agreement is therefore also counted without it."], "members": [{"member": "Cl", "note": "Its own record lists a doubt. In RPBE another of its products lies lower. Its path starts with a bond already parted, so its barrier may be only a later part's. Its largest rise ends at a product far above its lowest.", "r²SCAN+rVV10": -2.67, "HSE06-D3(BJ)": -2.98, "rev-vdW-DF2": -2.51, "RPBE": -0.69}, {"member": "Me", "note": "Its own record lists a doubt. In RPBE another of its products lies lower.", "r²SCAN+rVV10": -2.37, "HSE06-D3(BJ)": -2.51, "rev-vdW-DF2": -2.25, "RPBE": -0.57}], "agreement": {"margin": 0.03, "all methods but RPBE": {"on_each_member's_sign": {"agree": 2, "disagree": 0}, "on_each_pair's_order": {"agree": 1, "disagree": 0}}, "all methods": {"on_each_member's_sign": {"agree": 2, "disagree": 0}, "on_each_pair's_order": {"agree": 1, "disagree": 0}}, "HSE06-D3(BJ) against r²SCAN+rVV10": {"on_each_member's_sign": {"agree": 2, "disagree": 0}, "on_each_pair's_order": {"agree": 1, "disagree": 0}, "mean_difference": -0.225, "mean_absolute_difference_as_percent_of_the_mean_size": 8.9, "mean_absolute_difference_in_changes_between_members_as_percent_of_their_mean_size": 56.7}, "rev-vdW-DF2 against r²SCAN+rVV10": {"on_each_member's_sign": {"agree": 2, "disagree": 0}, "on_each_pair's_order": {"agree": 1, "disagree": 0}, "mean_difference": 0.14, "mean_absolute_difference_as_percent_of_the_mean_size": 5.6, "mean_absolute_difference_in_changes_between_members_as_percent_of_their_mean_size": 13.3}, "RPBE against r²SCAN+rVV10": {"on_each_member's_sign": {"agree": 2, "disagree": 0}, "on_each_pair's_order": {"agree": 1, "disagree": 0}, "mean_difference": 1.89, "mean_absolute_difference_as_percent_of_the_mean_size": 75.0, "mean_absolute_difference_in_changes_between_members_as_percent_of_their_mean_size": 60.0}}}]}